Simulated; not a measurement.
{"formula": "NbSbTe4", "space_group": "Cmc2_1", "property": "relaxed structure and formation energy", "method": {"name": "r²SCAN+rVV10", "program": "dft", "known_error": "On layered crystals in our tests, it missed measured formation enthalpies by 0.08 eV per atom and volumes by 1.9% on average. Its competing phases and elements may have used any of our builds. Put on one zero, their energies agreed within 0.13 meV per atom in nine of ten, but about one magnetic run in fifty ended in another state."}, "notes": ["A learned potential took the relaxation's first steps, and DFT finished it. No distortion of lower symmetry was looked for, except any that an order of spins or orbitals brings, so the crystal may be unstable against one.", "The values with spin–orbit coupling rest on a further run, with no atom moved. All the others leave it out.", "The hull is built from a list of measured and predicted phases of these elements, in the same method. Most of those were relaxed by a learned potential and then loosely by DFT, which in a few left the potential's cell as it was.", "In our tests the cohesive energies of 22 transition metals missed by 0.4 eV per atom on average, and a compound carries its elements' errors in proportion.", "The states at the Fermi level are averaged over about 0.1 eV.", "A label such as Te1 counts that element's sites, in the structure's order.", "The formation energy is relative to bcc Nb, rhombohedral Sb and trigonal Te.", "Our list of phases has no other structure of this formula, so none was compared."], "values": {"formation_energy_eV_per_atom": -0.229, "energy_above_hull_meV_per_atom": 110, "cohesive_energy_eV_per_atom": 3.49, "band_gap_eV": 0.0, "states_at_fermi_level_per_eV_per_atom": 0.22, "unenhanced_sommerfeld_coefficient_mJ_per_K2_per_mol_of_atoms": 0.52, "density_g_per_cm3": 6.69, "volume_Å3_per_atom": 30.0, "magnetic_order": "none", "formation_energy_with_spin_orbit_eV_per_atom": -0.226, "band_gap_with_spin_orbit_eV": 0.0, "states_at_fermi_level_with_spin_orbit_per_eV_per_atom": 0.23, "dimensions_of_bonding": 2, "is_polar": true, "nearest_neighbours_Å": {"Nb–Te": 2.87, "Sb–Te": 2.9}, "neighbours": {"Nb": "7 Te at 2.87 to 2.95 Å and 1 Sb at 3.03 Å", "Sb": "7 Te (3 at 2.90, 2 at 3.20 and 2 at 3.54 Å) and 1 Nb at 3.03 Å", "Te1": "2 Sb at 2.90 Å, 1 Nb at 2.95 Å and 2 Te at 3.28 Å", "Te2": "3 Sb (1 at 2.90 and 2 at 3.54 Å) and 2 Nb at 2.92 Å", "Te3": "2 Nb at 2.87 Å (84° apart), 1 Te at 3.19 Å and 2 Sb at 3.20 Å", "Te4": "2 Nb at 2.88 Å (84° apart) and 3 Te (1 at 3.19 and 2 at 3.28 Å)"}, "shortest_distances_of_other_pairs_Å": {"Nb–Nb": 3.85, "Sb–Sb": 3.85}, "lowest_mixture_of_other_formulas": [{"formula": "NbTe4", "space_group": "P4/ncc", "share_of_atoms": 0.333, "formation_energy_eV_per_atom": -0.385, "structure_is_from": "the Materials Project"}, {"formula": "Sb2Te3", "space_group": "R-3m", "share_of_atoms": 0.333, "formation_energy_eV_per_atom": -0.128, "structure_is_from": "the Materials Project"}, {"formula": "Nb3SbTe6", "space_group": "Pnma", "share_of_atoms": 0.333, "formation_energy_eV_per_atom": -0.507, "structure_is_by_analogy": true}], "energy_above_that_mixture_meV_per_atom": 110}, "structure": {"cell": {"a": 3.85, "b": 16.193, "c": 11.547}, "sites": [["Nb", "4a", 0, 0.1414, 0], ["Sb", "4a", 0, 0.2785, 0.1783], ["Te", "4a", 0, 0.0981, 0.7514], ["Te", "4a", 0, 0.2349, 0.4218], ["Te", "4a", 0, 0.3795, 0.6818], ["Te", "4a", 0, 0.4857, 0.4493]], "relaxed_in": "r²SCAN+rVV10", "before_relaxation": {"source": "a calculated one from the Alexandria database", "space_group": "Cmc2_1", "cell": {"a": 3.842, "b": 18.047, "c": 11.559}, "sites": [["Nb", "4a", 0, 0.1463, 0], ["Sb", "4a", 0, 0.2632, 0.1859], ["Te", "4a", 0, 0.1191, 0.7474], ["Te", "4a", 0, 0.2371, 0.437], ["Te", "4a", 0, 0.3819, 0.6818], ["Te", "4a", 0, 0.4643, 0.4331]]}}, "notes_on_the_results": {"notes": ["Through its 7 Te, Nb shares faces with 2 Nb and 1 Sb, and edges with 4 Sb. Through its 7 Te, Sb shares faces with 1 Nb and 2 Sb, edges with 4 Nb, and corners with 4 Sb.", "The strongest bonds, judged by their lengths, form layers, and the shortest contact between those is Te–Te at 3.78 Å.", "No lower state came from starting with parallel or opposed spins.", "It has no gap, as the valence and conduction bands overlap, by at least 0.36 eV.", "With spin–orbit coupling it has no gap, as the valence and conduction bands overlap by at least 0.34 eV. Without it there is none, as they overlap by at least 0.36 eV. The two overlaps come from different k-points, so a change in them needn't all be the coupling's."]}, "run_times": {"relaxation_and_ground_state": ["The learned potential PET-MAD, first guess at the structure, which DFT may not use (12 atoms): 13 s on 4 vCPUs (AMD EPYC).", "r²SCAN+rVV10 single point, 3 runs (12 atoms): from 20 s (144 k-points, light settings) to 72 s (24 k-points, spin-polarised) on 4 vCPUs, summing to 2.1 min.", "r²SCAN+rVV10 single point, 8 runs (spin-polarised, light settings): from 17 s (12 atoms, 120 k-points) to 64 s (24 atoms, 72 k-points) on 16 vCPUs (Intel Xeon), summing to 4.3 min.", "r²SCAN+rVV10 relaxation, 3 runs (12 atoms): from 19 s (120 k-points, 2 steps) to 63 s (270 k-points, 5 steps) on 16 vCPUs (Intel Xeon), summing to 2.1 min.", "r²SCAN+rVV10 single point with band energies, 4 runs (12 atoms, 144 k-points): from 18 s (bands at 21 k-points) to 33 s (bands at 133 k-points) on 16 vCPUs, summing to 1.7 min.", "r²SCAN+rVV10 single point with density of states (12 atoms, 81 k-points, 648-point k-mesh for the density of states): 30 s on 16 vCPUs (Intel Xeon).", "r²SCAN+rVV10+SOC single point with density of states (12 atoms, 81 k-points, 648-point k-mesh for the density of states): 2.2 min on 16 vCPUs (Intel Xeon).", "r²SCAN+rVV10+SOC single point with band energies (12 atoms, 81 k-points, bands at 14 k-points): 44 s on 16 vCPUs (Intel Xeon).", "Together these used 3.2 vCPU-hours."]}}